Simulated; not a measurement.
{"material": "amorphous B₀.₆Ta₀.₄O₁.₉ on 4H-SiC", "family": "amorphous insulators on GaN and silicon carbide", "design": {"channel": "4H-SiC", "host": "B", "guest": "Ta", "share": 0.4, "nitrogen": 0}, "what": "one periodic stack of amorphous B₀.₆Ta₀.₄O₁.₉ and 4H-SiC(0001), with two interfaces", "formula": "Ta15B23C120H24O84Si120", "method": "Quenched from the melt with the learned potential PET-MAD, and partly relaxed in r²SCAN with the channel's inner planes held. The barriers use this stack's line-up, HSE06 edges for the channel, and dielectric-dependent PBE0 edges for the vibrating glass. The channel is two mirrored halves, whose backs are capped with hydrogen and face each other across a gap.", "check_against_measurements": {"summary": "Barriers for holes were compared with 18 photoemission values from three groups, mostly of simple oxides on GaN. A change of insulator within one group's values was 0.63 eV off, against 1.03 eV for predicting no change, but among the metal oxides alone it was hardly better than predicting no change. Barriers for electrons failed the same check (1.6 eV off, no better than no change), and oxynitrides, the interface's own dipole and the other properties are unchecked.", "properties": {"barrier for holes": {"bar": "missed, with an error in a change of 0.63 eV, where 0.5 was allowed and predicting no change gives 1.03", "least_change_taken_as_resolved": "0.65 eV"}}, "failed": {"barrier for electrons": "an error in a change of 1.63 eV, against a bar of 0.50 and 1.60 for predicting no change"}}, "caveats": ["The hybrid's gaps of these glasses can miss those of real films by about 2 eV either way. Silica's is 9.9 eV against a measured 8.9 (Afanas'ev and Stesmans, 2000), and MgO's barriers on GaN are 2.3 eV for holes and 0.1 for electrons, against a measured 1.2 and 2.8 (Supardan and colleagues, 2019)."], "caution": "Some of these results are doubtful; see the notes after them.", "quench_ps": 13.8, "barriers_ev": {"electrons": 0.885, "holes": 2.75}, "r2scan_gap_at_one_k_point_ev": 2.839, "largest_force_left_ev_angstrom": 0.129, "structure_from_learned_potential": {"lattice_angstrom": [[9.228, 5.328, 0.0], [-9.228, 5.328, 0.0], [0.0, 0.0, 48.265]], "sites_fractional": [["Si", 0.9923, 0.4969, 0.5679], ["Si", 0.1585, 0.8285, 0.5683], ["Si", 0.9997, 0.9986, 0.5666], ["Si", 0.1747, 0.3405, 0.5693], ["Si", 0.3365, 0.6673, 0.5686], ["Si", 0.3329, 0.1706, 0.5694], ["Si", 0.5026, 0.5017, 0.5677], ["Si", 0.6664, 0.8407, 0.5697], ["Si", 0.4959, 0.9997, 0.5663], ["Si", 0.668, 0.3359, 0.5658], ["Si", 0.8356, 0.6693, 0.5657], ["Si", 0.8275, 0.1663, 0.5679], ["C", 0.165, 0.6639, 0.5563], ["C", 0.3268, 0.9993, 0.5562], ["C", 0.1669, 0.1695, 0.5558], ["C", 0.3366, 0.5033, 0.5543], ["C", 0.4989, 0.8339, 0.5545], ["C", 0.4993, 0.3329, 0.5546], ["C", 0.6678, 0.6719, 0.5559], ["C", 0.8336, 0.0024, 0.5551], ["C", 0.6636, 0.1669, 0.5535], ["C", 0.8329, 0.5017, 0.5529], ["C", 0.0002, 0.8346, 0.553], ["C", 0.0007, 0.3334, 0.5566], ["Si", 0.1663, 0.666, 0.5163], ["Si", 0.3316, 0.0001, 0.5162], ["Si", 0.167, 0.1676, 0.5162], ["Si", 0.3339, 0.5007, 0.5157], ["Si", 0.4999, 0.8329, 0.5157], ["Si", 0.4994, 0.3328, 0.5157], ["Si", 0.6665, 0.668, 0.5161], ["Si", 0.833, 0.0003, 0.5159], ["Si", 0.6662, 0.1665, 0.5151], ["Si", 0.8335, 0.5003, 0.5148], ["Si", 0.0003, 0.8336, 0.5149], ["Si", 0.0004, 0.3332, 0.5164], ["C", 0.1667, 0.5, 0.5027], ["C", 0.3333, 0.8333, 0.5027], ["C", 0.1667, 1.0, 0.5027], ["C", 0.3333, 0.3333, 0.5027], ["C", 0.5, 0.6667, 0.5027], ["C", 0.5, 0.1667, 0.5027], ["C", 0.6667, 0.5, 0.5027], ["C", 0.8333, 0.8333, 0.5027], ["C", 0.6667, 1.0, 0.5027], ["C", 0.8333, 0.3333, 0.5027], ["C", 0.0, 0.6667, 0.5027], ["C", 0.0, 0.1667, 0.5027], ["Si", 0.1667, 0.5, 0.4635], ["Si", 0.3333, 0.8333, 0.4635], ["Si", 0.1667, 1.0, 0.4635], ["Si", 0.3333, 0.3333, 0.4635], ["Si", 0.5, 0.6667, 0.4635], ["Si", 0.5, 0.1667, 0.4635], ["Si", 0.6667, 0.5, 0.4635], ["Si", 0.8333, 0.8333, 0.4635], ["Si", 0.6667, 1.0, 0.4635], ["Si", 0.8333, 0.3333, 0.4635], ["Si", 0.0, 0.6667, 0.4635], ["Si", 0.0, 0.1667, 0.4635], ["C", 0.1667, 0.6667, 0.4504], ["C", 0.3333, 0.0, 0.4504], ["C", 0.1667, 0.1667, 0.4504], ["C", 0.3333, 0.5, 0.4504], ["C", 0.5, 0.8333, 0.4504], ["C", 0.5, 0.3333, 0.4504], ["C", 0.6667, 0.6667, 0.4504], ["C", 0.8333, 0.0, 0.4504], ["C", 0.6667, 0.1667, 0.4504], ["C", 0.8333, 0.5, 0.4504], ["C", 0.0, 0.8333, 0.4504], ["C", 0.0, 0.3333, 0.4504], ["Si", 0.1667, 0.6667, 0.4113], ["Si", 0.3333, 0.0, 0.4113], ["Si", 0.1667, 0.1667, 0.4113], ["Si", 0.3333, 0.5, 0.4113], ["Si", 0.5, 0.8333, 0.4113], ["Si", 0.5, 0.3333, 0.4113], ["Si", 0.6667, 0.6667, 0.4113], ["Si", 0.8333, 0.0, 0.4113], ["Si", 0.6667, 0.1667, 0.4113], ["Si", 0.8333, 0.5, 0.4113], ["Si", 0.0, 0.8333, 0.4113], ["Si", 0.0, 0.3333, 0.4113], ["C", 1.0, 0.5, 0.3984], ["C", 0.1667, 0.8333, 0.3984], ["C", 0.0, 0.0, 0.3984], ["C", 0.1667, 0.3333, 0.3984], ["C", 0.3333, 0.6667, 0.3984], ["C", 0.3333, 0.1667, 0.3984], ["C", 0.5, 0.5, 0.3984], ["C", 0.6667, 0.8333, 0.3984], ["C", 0.5, 1.0, 0.3984], ["C", 0.6667, 0.3333, 0.3984], ["C", 0.8333, 0.6667, 0.3984], ["C", 0.8333, 0.1667, 0.3984], ["Si", 1.0, 0.5, 0.3591], ["Si", 0.1667, 0.8333, 0.3591], ["Si", 0.0, 0.0, 0.3591], ["Si", 0.1667, 0.3333, 0.3591], ["Si", 0.3333, 0.6667, 0.3591], ["Si", 0.3333, 0.1667, 0.3591], ["Si", 0.5, 0.5, 0.3591], ["Si", 0.6667, 0.8333, 0.3591], ["Si", 0.5, 1.0, 0.3591], ["Si", 0.6667, 0.3333, 0.3591], ["Si", 0.8333, 0.6667, 0.3591], ["Si", 0.8333, 0.1667, 0.3591], ["C", 0.1667, 0.6667, 0.3461], ["C", 0.3333, 0.0, 0.3461], ["C", 0.1667, 0.1667, 0.3461], ["C", 0.3333, 0.5, 0.3461], ["C", 0.5, 0.8333, 0.3461], ["C", 0.5, 0.3333, 0.3461], ["C", 0.6667, 0.6667, 0.3461], ["C", 0.8333, 0.0, 0.3461], ["C", 0.6667, 0.1667, 0.3461], ["C", 0.8333, 0.5, 0.3461], ["C", 0.0, 0.8333, 0.3461], ["C", 0.0, 0.3333, 0.3461], ["H", 0.1667, 0.6667, 0.3239], ["H", 0.3333, 0.0, 0.3239], ["H", 0.1667, 0.1667, 0.3239], ["H", 0.3333, 0.5, 0.3239], ["H", 0.5, 0.8333, 0.3239], ["H", 0.5, 0.3333, 0.3239], ["H", 0.6667, 0.6667, 0.3239], ["H", 0.8333, 0.0, 0.3239], ["H", 0.6667, 0.1667, 0.3239], ["H", 0.8333, 0.5, 0.3239], ["H", 0.0, 0.8333, 0.3239], ["H", 0.0, 0.3333, 0.3239], ["Si", 0.0059, 0.4997, 1.0], ["Si", 0.1682, 0.8342, 1.0], ["Si", 0.0054, 0.0013, 0.9994], ["Si", 0.1677, 0.3335, 0.001], ["Si", 0.3385, 0.6698, 0.0004], ["Si", 0.3349, 0.1692, 0.0005], ["Si", 0.5039, 0.5019, 0.9994], ["Si", 0.6667, 0.8355, 0.9992], ["Si", 0.5013, 0.9976, 0.9999], ["Si", 0.6688, 0.3316, 0.0005], ["Si", 0.8394, 0.6726, 0.9994], ["Si", 0.8355, 0.1671, 0.0004], ["C", 0.1694, 0.6679, 0.0128], ["C", 0.3356, 0.0016, 0.0124], ["C", 0.1681, 0.1677, 0.0135], ["C", 0.3358, 0.5002, 0.0126], ["C", 0.5026, 0.8343, 0.0142], ["C", 0.5032, 0.3349, 0.0128], ["C", 0.6699, 0.6688, 0.0121], ["C", 0.8367, 0.0003, 0.012], ["C", 0.668, 0.1653, 0.0131], ["C", 0.837, 0.502, 0.0117], ["C", 0.0032, 0.8358, 0.0136], ["C", 0.0016, 0.3331, 0.0139], ["Si", 0.1671, 0.667, 0.052], ["Si", 0.3336, 0.0001, 0.0519], ["Si", 0.1665, 0.1665, 0.0523], ["Si", 0.3339, 0.5001, 0.052], ["Si", 0.5005, 0.8336, 0.0524], ["Si", 0.5005, 0.3337, 0.052], ["Si", 0.6672, 0.6672, 0.0516], ["Si", 0.8338, 0.9998, 0.0517], ["Si", 0.6667, 0.166, 0.0522], ["Si", 0.8341, 0.5007, 0.0517], ["Si", 0.0004, 0.8339, 0.0522], ["Si", 0.0002, 0.3332, 0.0525], ["C", 0.1667, 0.5, 0.0651], ["C", 0.3333, 0.8333, 0.0651], ["C", 0.1667, 1.0, 0.0651], ["C", 0.3333, 0.3333, 0.0651], ["C", 0.5, 0.6667, 0.0651], ["C", 0.5, 0.1667, 0.0651], ["C", 0.6667, 0.5, 0.0651], ["C", 0.8333, 0.8333, 0.0651], ["C", 0.6667, 1.0, 0.0651], ["C", 0.8333, 0.3333, 0.0651], ["C", 0.0, 0.6667, 0.0651], ["C", 0.0, 0.1667, 0.0651], ["Si", 0.1667, 0.5, 0.1043], ["Si", 0.3333, 0.8333, 0.1043], ["Si", 0.1667, 1.0, 0.1043], ["Si", 0.3333, 0.3333, 0.1043], ["Si", 0.5, 0.6667, 0.1043], ["Si", 0.5, 0.1667, 0.1043], ["Si", 0.6667, 0.5, 0.1043], ["Si", 0.8333, 0.8333, 0.1043], ["Si", 0.6667, 1.0, 0.1043], ["Si", 0.8333, 0.3333, 0.1043], ["Si", 0.0, 0.6667, 0.1043], ["Si", 0.0, 0.1667, 0.1043], ["C", 0.1667, 0.6667, 0.1174], ["C", 0.3333, 0.0, 0.1174], ["C", 0.1667, 0.1667, 0.1174], ["C", 0.3333, 0.5, 0.1174], ["C", 0.5, 0.8333, 0.1174], ["C", 0.5, 0.3333, 0.1174], ["C", 0.6667, 0.6667, 0.1174], ["C", 0.8333, 0.0, 0.1174], ["C", 0.6667, 0.1667, 0.1174], ["C", 0.8333, 0.5, 0.1174], ["C", 0.0, 0.8333, 0.1174], ["C", 0.0, 0.3333, 0.1174], ["Si", 0.1667, 0.6667, 0.1565], ["Si", 0.3333, 0.0, 0.1565], ["Si", 0.1667, 0.1667, 0.1565], ["Si", 0.3333, 0.5, 0.1565], ["Si", 0.5, 0.8333, 0.1565], ["Si", 0.5, 0.3333, 0.1565], ["Si", 0.6667, 0.6667, 0.1565], ["Si", 0.8333, 0.0, 0.1565], ["Si", 0.6667, 0.1667, 0.1565], ["Si", 0.8333, 0.5, 0.1565], ["Si", 0.0, 0.8333, 0.1565], ["Si", 0.0, 0.3333, 0.1565], ["C", 1.0, 0.5, 0.1694], ["C", 0.1667, 0.8333, 0.1694], ["C", 0.0, 0.0, 0.1694], ["C", 0.1667, 0.3333, 0.1694], ["C", 0.3333, 0.6667, 0.1694], ["C", 0.3333, 0.1667, 0.1694], ["C", 0.5, 0.5, 0.1694], ["C", 0.6667, 0.8333, 0.1694], ["C", 0.5, 1.0, 0.1694], ["C", 0.6667, 0.3333, 0.1694], ["C", 0.8333, 0.6667, 0.1694], ["C", 0.8333, 0.1667, 0.1694], ["Si", 1.0, 0.5, 0.2087], ["Si", 0.1667, 0.8333, 0.2087], ["Si", 0.0, 0.0, 0.2087], ["Si", 0.1667, 0.3333, 0.2087], ["Si", 0.3333, 0.6667, 0.2087], ["Si", 0.3333, 0.1667, 0.2087], ["Si", 0.5, 0.5, 0.2087], ["Si", 0.6667, 0.8333, 0.2087], ["Si", 0.5, 1.0, 0.2087], ["Si", 0.6667, 0.3333, 0.2087], ["Si", 0.8333, 0.6667, 0.2087], ["Si", 0.8333, 0.1667, 0.2087], ["C", 0.1667, 0.6667, 0.2217], ["C", 0.3333, 0.0, 0.2217], ["C", 0.1667, 0.1667, 0.2217], ["C", 0.3333, 0.5, 0.2217], ["C", 0.5, 0.8333, 0.2217], ["C", 0.5, 0.3333, 0.2217], ["C", 0.6667, 0.6667, 0.2217], ["C", 0.8333, 0.0, 0.2217], ["C", 0.6667, 0.1667, 0.2217], ["C", 0.8333, 0.5, 0.2217], ["C", 0.0, 0.8333, 0.2217], ["C", 0.0, 0.3333, 0.2217], ["H", 0.1667, 0.6667, 0.2439], ["H", 0.3333, 0.0, 0.2439], ["H", 0.1667, 0.1667, 0.2439], ["H", 0.3333, 0.5, 0.2439], ["H", 0.5, 0.8333, 0.2439], ["H", 0.5, 0.3333, 0.2439], ["H", 0.6667, 0.6667, 0.2439], ["H", 0.8333, 0.0, 0.2439], ["H", 0.6667, 0.1667, 0.2439], ["H", 0.8333, 0.5, 0.2439], ["H", 0.0, 0.8333, 0.2439], ["H", 0.0, 0.3333, 0.2439], ["O", 0.0677, 0.7493, 0.8662], ["O", 0.9542, 0.4794, 0.6018], ["Ta", 0.5223, 0.3064, 0.739], ["O", 0.8247, 0.8448, 0.8096], ["O", 0.5708, 0.13, 0.6461], ["Ta", 0.5805, 0.7308, 0.6704], ["B", 0.7284, 0.8264, 0.7877], ["O", 0.8663, 0.7842, 0.91], ["O", 0.4885, 0.2258, 0.7015], ["O", 0.7313, 0.2106, 0.6901], ["Ta", 0.4935, 0.8307, 0.9423], ["O", 0.7344, 0.7006, 0.6599], ["O", 0.5746, 0.1931, 0.8678], ["O", 0.3212, 0.7844, 0.9209], ["Ta", 0.6085, 0.2839, 0.6705], ["Ta", 0.192, 0.1721, 0.9387], ["B", 0.5268, 0.2527, 0.8486], ["B", 0.3282, 0.6171, 0.6287], ["O", 0.847, 0.1785, 0.9662], ["O", 0.9952, 0.9651, 0.6], ["O", 0.3504, 0.669, 0.6023], ["O", 0.2977, 0.641, 0.869], ["O", 0.4726, 0.6102, 0.6997], ["O", 0.323, 0.1794, 0.9669], ["O", 0.7037, 0.9007, 0.6934], ["O", 0.6087, 0.4584, 0.7649], ["B", 0.8908, 0.4137, 0.904], ["O", 0.0132, 0.5452, 0.6709], ["Ta", 0.2272, 0.7523, 0.8869], ["O", 0.7955, 0.1311, 0.7365], ["O", 0.4052, 0.145, 0.7609], ["O", 0.2297, 0.9201, 0.8003], ["Ta", 0.6373, 0.0186, 0.6255], ["O", 0.8161, 0.1172, 0.6522], ["B", 0.8701, 0.7897, 0.6493], ["O", 0.6672, 0.8709, 0.6029], ["O", 0.6849, 0.4693, 0.9302], ["O", 0.6681, 0.3153, 0.967], ["O", 0.4936, 0.9958, 0.5998], ["O", 0.3503, 0.3404, 0.9196], ["O", 0.0111, 0.158, 0.6242], ["B", 0.8043, 0.0879, 0.8386], ["O", 0.9115, 0.9326, 0.6465], ["Ta", 0.8807, 0.6652, 0.8826], ["B", 0.7139, 0.3736, 0.9419], ["B", 0.1632, 0.2873, 0.6825], ["O", 0.767, 0.4707, 0.6854], ["O", 0.6532, 0.1274, 0.7766], ["O", 0.0255, 0.004, 0.9651], ["O", 0.4641, 0.5682, 0.854], ["Ta", 0.013, 0.8197, 0.9397], ["O", 0.0453, 0.6983, 0.9155], ["O", 0.6904, 0.3511, 0.5995], ["O", 0.0742, 0.9916, 0.8191], ["Ta", 0.3605, 0.3529, 0.6267], ["O", 0.5949, 0.987, 0.9121], ["O", 0.5441, 0.8225, 0.8622], ["O", 0.4816, 0.1802, 0.8228], ["B", 0.9878, 0.7453, 0.6137], ["O", 0.7932, 0.1597, 0.601], ["O", 0.8014, 0.3318, 0.9268], ["O", 0.5126, 0.6762, 0.9218], ["O", 0.417, 0.3987, 0.7253], ["B", 0.9721, 0.0177, 0.6238], ["Ta", 0.9913, 0.3206, 0.943], ["B", 0.8451, 0.6927, 0.8193], ["Ta", 0.5827, 0.0133, 0.8751], ["O", 0.0263, 0.3587, 0.6467], ["O", 0.988, 0.7409, 0.8102], ["O", 0.0209, 0.1867, 0.6906], ["O", 0.8612, 0.6962, 0.9657], ["O", 0.1224, 0.8021, 0.6019], ["O", 0.8169, 0.6896, 0.8481], ["O", 0.1542, 0.322, 0.9663], ["B", 0.5328, 0.4961, 0.8634], ["O", 0.4983, 0.9801, 0.9664], ["O", 0.4214, 0.5802, 0.6427], ["O", 0.2143, 0.6063, 0.6435], ["O", 0.9663, 0.7458, 0.6419], ["O", 0.0403, 0.1961, 0.9231], ["O", 0.2343, 0.4073, 0.6991], ["B", 0.9414, 0.9784, 0.8197], ["O", 0.3544, 0.6817, 0.9671], ["O", 0.6523, 0.8411, 0.9657], ["O", 0.6686, 0.7001, 0.7733], ["O", 0.3652, 0.9252, 0.8722], ["B", 0.9505, 0.2156, 0.6409], ["O", 0.4827, 0.916, 0.7969], ["Ta", 0.4232, 0.0513, 0.7939], ["O", 0.5049, 0.4892, 0.601], ["B", 0.7176, 0.1818, 0.7509], ["O", 0.692, 0.0627, 0.822], ["O", 0.017, 0.4809, 0.9663], ["O", 0.5109, 0.3725, 0.8502], ["B", 0.6738, 0.578, 0.7812], ["O", 0.8016, 0.4149, 0.642], ["O", 0.8459, 0.4702, 0.8843], ["B", 0.6435, 0.0061, 0.7941], ["Ta", 0.5273, 0.511, 0.926], ["O", 0.7391, 0.575, 0.8049], ["O", 0.0221, 0.4252, 0.9073], ["O", 0.5092, 0.3595, 0.65], ["B", 0.4398, 0.6788, 0.862], ["O", 0.6897, 0.2836, 0.7404], ["O", 0.926, 0.0863, 0.8298], ["O", 0.2177, 0.3678, 0.6022], ["O", 0.5079, 0.5036, 0.9655], ["B", 0.3742, 0.47, 0.7083], ["B", 0.8179, 0.4165, 0.6136], ["B", 0.8705, 0.4901, 0.6671], ["O", 0.7866, 0.107, 0.866], ["B", 0.086, 0.5019, 0.6533], ["O", 0.1553, 0.004, 0.9207], ["B", 0.0941, 0.8794, 0.8104], ["Ta", 0.8177, 0.1062, 0.6975], ["O", 0.3342, 0.1933, 0.6035], ["O", 0.2292, 0.2746, 0.6593], ["O", 0.8579, 0.6735, 0.5994], ["O", 0.5381, 0.8575, 0.6512], ["O", 0.1542, 0.8313, 0.9664], ["O", 0.6151, 0.5424, 0.8873], ["O", 0.7066, 0.9345, 0.7808]]}, "structure_after_r2scan": {"lattice_angstrom": [[9.228, 5.328, 0.0], [-9.228, 5.328, 0.0], [0.0, 0.0, 48.265]], "sites_fractional": [["Si", 0.9917, 0.4962, 0.5679], ["Si", 0.1583, 0.8277, 0.5682], ["Si", 0.9989, 0.9974, 0.5665], ["Si", 0.1731, 0.3392, 0.5691], ["Si", 0.3355, 0.6663, 0.5685], ["Si", 0.332, 0.1695, 0.5691], ["Si", 0.5017, 0.5005, 0.5676], ["Si", 0.6658, 0.8395, 0.5693], ["Si", 0.4955, 0.9989, 0.5661], ["Si", 0.6673, 0.3349, 0.5657], ["Si", 0.8349, 0.6683, 0.5658], ["Si", 0.8273, 0.1653, 0.5678], ["C", 0.1646, 0.6632, 0.5564], ["C", 0.3268, 0.9987, 0.5563], ["C", 0.1658, 0.1683, 0.5557], ["C", 0.3359, 0.5025, 0.5544], ["C", 0.498, 0.8329, 0.5545], ["C", 0.4989, 0.3323, 0.5546], ["C", 0.667, 0.6706, 0.556], ["C", 0.8334, 0.0017, 0.555], ["C", 0.6633, 0.1662, 0.5536], ["C", 0.8322, 0.5011, 0.553], ["C", 0.9997, 0.8337, 0.553], ["C", 0.9998, 0.3327, 0.5566], ["Si", 0.1662, 0.6657, 0.5163], ["Si", 0.3314, 0.9998, 0.5161], ["Si", 0.1667, 0.1673, 0.5161], ["Si", 0.3338, 0.5006, 0.5157], ["Si", 0.4998, 0.8326, 0.5157], ["Si", 0.4993, 0.3327, 0.5156], ["Si", 0.6664, 0.6678, 0.5161], ["Si", 0.833, 0.0002, 0.5158], ["Si", 0.6661, 0.1664, 0.5152], ["Si", 0.8334, 0.5003, 0.5148], ["Si", 0.0002, 0.8334, 0.5149], ["Si", 0.0003, 0.3331, 0.5163], ["C", 0.1667, 0.5, 0.5027], ["C", 0.3333, 0.8333, 0.5027], ["C", 0.1667, 1.0, 0.5027], ["C", 0.3333, 0.3333, 0.5027], ["C", 0.5, 0.6667, 0.5027], ["C", 0.5, 0.1667, 0.5027], ["C", 0.6667, 0.5, 0.5027], ["C", 0.8333, 0.8333, 0.5027], ["C", 0.6667, 1.0, 0.5027], ["C", 0.8333, 0.3333, 0.5027], ["C", 0.0, 0.6667, 0.5027], ["C", 0.0, 0.1667, 0.5027], ["Si", 0.1667, 0.5, 0.4635], ["Si", 0.3333, 0.8333, 0.4635], ["Si", 0.1667, 1.0, 0.4635], ["Si", 0.3333, 0.3333, 0.4635], ["Si", 0.5, 0.6667, 0.4635], ["Si", 0.5, 0.1667, 0.4635], ["Si", 0.6667, 0.5, 0.4635], ["Si", 0.8333, 0.8333, 0.4635], ["Si", 0.6667, 1.0, 0.4635], ["Si", 0.8333, 0.3333, 0.4635], ["Si", 0.0, 0.6667, 0.4635], ["Si", 0.0, 0.1667, 0.4635], ["C", 0.1667, 0.6667, 0.4504], ["C", 0.3333, 0.0, 0.4504], ["C", 0.1667, 0.1667, 0.4504], ["C", 0.3333, 0.5, 0.4504], ["C", 0.5, 0.8333, 0.4504], ["C", 0.5, 0.3333, 0.4504], ["C", 0.6667, 0.6667, 0.4504], ["C", 0.8333, 0.0, 0.4504], ["C", 0.6667, 0.1667, 0.4504], ["C", 0.8333, 0.5, 0.4504], ["C", 0.0, 0.8333, 0.4504], ["C", 0.0, 0.3333, 0.4504], ["Si", 0.1667, 0.6667, 0.4113], ["Si", 0.3333, 0.0, 0.4113], ["Si", 0.1667, 0.1667, 0.4113], ["Si", 0.3333, 0.5, 0.4113], ["Si", 0.5, 0.8333, 0.4113], ["Si", 0.5, 0.3333, 0.4113], ["Si", 0.6667, 0.6667, 0.4113], ["Si", 0.8333, 0.0, 0.4113], ["Si", 0.6667, 0.1667, 0.4113], ["Si", 0.8333, 0.5, 0.4113], ["Si", 0.0, 0.8333, 0.4113], ["Si", 0.0, 0.3333, 0.4113], ["C", 1.0, 0.5, 0.3984], ["C", 0.1667, 0.8333, 0.3984], ["C", 0.0, 0.0, 0.3984], ["C", 0.1667, 0.3333, 0.3984], ["C", 0.3333, 0.6667, 0.3984], ["C", 0.3333, 0.1667, 0.3984], ["C", 0.5, 0.5, 0.3984], ["C", 0.6667, 0.8333, 0.3984], ["C", 0.5, 1.0, 0.3984], ["C", 0.6667, 0.3333, 0.3984], ["C", 0.8333, 0.6667, 0.3984], ["C", 0.8333, 0.1667, 0.3984], ["Si", 1.0, 0.5, 0.3591], ["Si", 0.1667, 0.8333, 0.3591], ["Si", 0.0, 0.0, 0.3591], ["Si", 0.1667, 0.3333, 0.3591], ["Si", 0.3333, 0.6667, 0.3591], ["Si", 0.3333, 0.1667, 0.3591], ["Si", 0.5, 0.5, 0.3591], ["Si", 0.6667, 0.8333, 0.3591], ["Si", 0.5, 1.0, 0.3591], ["Si", 0.6667, 0.3333, 0.3591], ["Si", 0.8333, 0.6667, 0.3591], ["Si", 0.8333, 0.1667, 0.3591], ["C", 0.1667, 0.6667, 0.3461], ["C", 0.3333, 0.0, 0.3461], ["C", 0.1667, 0.1667, 0.3461], ["C", 0.3333, 0.5, 0.3461], ["C", 0.5, 0.8333, 0.3461], ["C", 0.5, 0.3333, 0.3461], ["C", 0.6667, 0.6667, 0.3461], ["C", 0.8333, 0.0, 0.3461], ["C", 0.6667, 0.1667, 0.3461], ["C", 0.8333, 0.5, 0.3461], ["C", 0.0, 0.8333, 0.3461], ["C", 0.0, 0.3333, 0.3461], ["H", 0.1667, 0.6667, 0.3239], ["H", 0.3333, 0.0, 0.3239], ["H", 0.1667, 0.1667, 0.3239], ["H", 0.3333, 0.5, 0.3239], ["H", 0.5, 0.8333, 0.3239], ["H", 0.5, 0.3333, 0.3239], ["H", 0.6667, 0.6667, 0.3239], ["H", 0.8333, 0.0, 0.3239], ["H", 0.6667, 0.1667, 0.3239], ["H", 0.8333, 0.5, 0.3239], ["H", 0.0, 0.8333, 0.3239], ["H", 0.0, 0.3333, 0.3239], ["Si", 0.0044, 0.4986, 0.0002], ["Si", 0.1657, 0.8324, 0.0001], ["Si", 0.0032, 0.9999, 0.9997], ["Si", 0.1663, 0.332, 0.0013], ["Si", 0.3359, 0.6672, 0.0009], ["Si", 0.3329, 0.1675, 0.0005], ["Si", 0.5023, 0.4998, 0.9998], ["Si", 0.6641, 0.8334, 0.9992], ["Si", 0.4985, 0.9956, 0.9998], ["Si", 0.6669, 0.3307, 0.0004], ["Si", 0.8368, 0.6713, 0.9999], ["Si", 0.8336, 0.1657, 0.0005], ["C", 0.1678, 0.6666, 0.0129], ["C", 0.3337, 0.0001, 0.0123], ["C", 0.1666, 0.1665, 0.0136], ["C", 0.3343, 0.4985, 0.0127], ["C", 0.5006, 0.8328, 0.0142], ["C", 0.5016, 0.3331, 0.0129], ["C", 0.6678, 0.6676, 0.0123], ["C", 0.8344, 0.9987, 0.0119], ["C", 0.6661, 0.1641, 0.0127], ["C", 0.8354, 0.5007, 0.0117], ["C", 0.0015, 0.8347, 0.0137], ["C", 0.0001, 0.3317, 0.0139], ["Si", 0.1668, 0.6668, 0.0521], ["Si", 0.3333, 0.9998, 0.0518], ["Si", 0.1662, 0.1663, 0.0524], ["Si", 0.3336, 0.4996, 0.0521], ["Si", 0.5002, 0.8333, 0.0524], ["Si", 0.5002, 0.3332, 0.0521], ["Si", 0.6667, 0.667, 0.0518], ["Si", 0.8334, 0.9994, 0.0517], ["Si", 0.6662, 0.1656, 0.052], ["Si", 0.8338, 0.5003, 0.0517], ["Si", 0.0002, 0.8338, 0.0523], ["Si", 0.9999, 0.3329, 0.0525], ["C", 0.1667, 0.5, 0.0651], ["C", 0.3333, 0.8333, 0.0651], ["C", 0.1667, 1.0, 0.0651], ["C", 0.3333, 0.3333, 0.0651], ["C", 0.5, 0.6667, 0.0651], ["C", 0.5, 0.1667, 0.0651], ["C", 0.6667, 0.5, 0.0651], ["C", 0.8333, 0.8333, 0.0651], ["C", 0.6667, 1.0, 0.0651], ["C", 0.8333, 0.3333, 0.0651], ["C", 0.0, 0.6667, 0.0651], ["C", 0.0, 0.1667, 0.0651], ["Si", 0.1667, 0.5, 0.1043], ["Si", 0.3333, 0.8333, 0.1043], ["Si", 0.1667, 1.0, 0.1043], ["Si", 0.3333, 0.3333, 0.1043], ["Si", 0.5, 0.6667, 0.1043], ["Si", 0.5, 0.1667, 0.1043], ["Si", 0.6667, 0.5, 0.1043], ["Si", 0.8333, 0.8333, 0.1043], ["Si", 0.6667, 1.0, 0.1043], ["Si", 0.8333, 0.3333, 0.1043], ["Si", 0.0, 0.6667, 0.1043], ["Si", 0.0, 0.1667, 0.1043], ["C", 0.1667, 0.6667, 0.1174], ["C", 0.3333, 0.0, 0.1174], ["C", 0.1667, 0.1667, 0.1174], ["C", 0.3333, 0.5, 0.1174], ["C", 0.5, 0.8333, 0.1174], ["C", 0.5, 0.3333, 0.1174], ["C", 0.6667, 0.6667, 0.1174], ["C", 0.8333, 0.0, 0.1174], ["C", 0.6667, 0.1667, 0.1174], ["C", 0.8333, 0.5, 0.1174], ["C", 0.0, 0.8333, 0.1174], ["C", 0.0, 0.3333, 0.1174], ["Si", 0.1667, 0.6667, 0.1565], ["Si", 0.3333, 0.0, 0.1565], ["Si", 0.1667, 0.1667, 0.1565], ["Si", 0.3333, 0.5, 0.1565], ["Si", 0.5, 0.8333, 0.1565], ["Si", 0.5, 0.3333, 0.1565], ["Si", 0.6667, 0.6667, 0.1565], ["Si", 0.8333, 0.0, 0.1565], ["Si", 0.6667, 0.1667, 0.1565], ["Si", 0.8333, 0.5, 0.1565], ["Si", 0.0, 0.8333, 0.1565], ["Si", 0.0, 0.3333, 0.1565], ["C", 1.0, 0.5, 0.1694], ["C", 0.1667, 0.8333, 0.1694], ["C", 0.0, 0.0, 0.1694], ["C", 0.1667, 0.3333, 0.1694], ["C", 0.3333, 0.6667, 0.1694], ["C", 0.3333, 0.1667, 0.1694], ["C", 0.5, 0.5, 0.1694], ["C", 0.6667, 0.8333, 0.1694], ["C", 0.5, 1.0, 0.1694], ["C", 0.6667, 0.3333, 0.1694], ["C", 0.8333, 0.6667, 0.1694], ["C", 0.8333, 0.1667, 0.1694], ["Si", 1.0, 0.5, 0.2087], ["Si", 0.1667, 0.8333, 0.2087], ["Si", 0.0, 0.0, 0.2087], ["Si", 0.1667, 0.3333, 0.2087], ["Si", 0.3333, 0.6667, 0.2087], ["Si", 0.3333, 0.1667, 0.2087], ["Si", 0.5, 0.5, 0.2087], ["Si", 0.6667, 0.8333, 0.2087], ["Si", 0.5, 1.0, 0.2087], ["Si", 0.6667, 0.3333, 0.2087], ["Si", 0.8333, 0.6667, 0.2087], ["Si", 0.8333, 0.1667, 0.2087], ["C", 0.1667, 0.6667, 0.2217], ["C", 0.3333, 0.0, 0.2217], ["C", 0.1667, 0.1667, 0.2217], ["C", 0.3333, 0.5, 0.2217], ["C", 0.5, 0.8333, 0.2217], ["C", 0.5, 0.3333, 0.2217], ["C", 0.6667, 0.6667, 0.2217], ["C", 0.8333, 0.0, 0.2217], ["C", 0.6667, 0.1667, 0.2217], ["C", 0.8333, 0.5, 0.2217], ["C", 0.0, 0.8333, 0.2217], ["C", 0.0, 0.3333, 0.2217], ["H", 0.1667, 0.6667, 0.2439], ["H", 0.3333, 0.0, 0.2439], ["H", 0.1667, 0.1667, 0.2439], ["H", 0.3333, 0.5, 0.2439], ["H", 0.5, 0.8333, 0.2439], ["H", 0.5, 0.3333, 0.2439], ["H", 0.6667, 0.6667, 0.2439], ["H", 0.8333, 0.0, 0.2439], ["H", 0.6667, 0.1667, 0.2439], ["H", 0.8333, 0.5, 0.2439], ["H", 0.0, 0.8333, 0.2439], ["H", 0.0, 0.3333, 0.2439], ["O", 0.0504, 0.7338, 0.868], ["O", 0.953, 0.4784, 0.6019], ["Ta", 0.5108, 0.2926, 0.7385], ["O", 0.804, 0.8352, 0.8085], ["O", 0.571, 0.1272, 0.6462], ["Ta", 0.5794, 0.7283, 0.67], ["B", 0.7021, 0.8036, 0.7878], ["O", 0.8573, 0.7786, 0.9105], ["O", 0.4843, 0.2159, 0.701], ["O", 0.735, 0.2121, 0.6902], ["Ta", 0.4847, 0.822, 0.9427], ["O", 0.7316, 0.6959, 0.6592], ["O", 0.5513, 0.1703, 0.867], ["O", 0.3074, 0.7671, 0.9215], ["Ta", 0.6062, 0.2802, 0.67], ["Ta", 0.1868, 0.1665, 0.9388], ["B", 0.5082, 0.2343, 0.8481], ["B", 0.3271, 0.6152, 0.6286], ["O", 0.8444, 0.176, 0.9662], ["O", 0.9937, 0.9639, 0.5999], ["O", 0.3507, 0.6683, 0.6023], ["O", 0.2766, 0.6176, 0.8701], ["O", 0.476, 0.6076, 0.6997], ["O", 0.3196, 0.1756, 0.9669], ["O", 0.7013, 0.8984, 0.6929], ["O", 0.5877, 0.4314, 0.7674], ["B", 0.8856, 0.4066, 0.904], ["O", 0.0106, 0.5427, 0.6709], ["Ta", 0.2057, 0.7274, 0.8883], ["O", 0.7858, 0.1199, 0.7368], ["O", 0.3848, 0.1277, 0.7588], ["O", 0.2089, 0.9124, 0.7994], ["Ta", 0.6374, 0.0154, 0.625], ["O", 0.8142, 0.1123, 0.6523], ["B", 0.8683, 0.7853, 0.649], ["O", 0.6673, 0.8699, 0.6026], ["O", 0.6929, 0.4756, 0.9299], ["O", 0.6635, 0.3167, 0.9667], ["O", 0.4941, 0.9954, 0.5998], ["O", 0.3482, 0.3338, 0.92], ["O", 0.0116, 0.1554, 0.625], ["B", 0.7791, 0.0682, 0.837], ["O", 0.9093, 0.928, 0.6463], ["Ta", 0.862, 0.6493, 0.8842], ["B", 0.7142, 0.374, 0.9418], ["B", 0.1627, 0.2877, 0.6827], ["O", 0.764, 0.4686, 0.6853], ["O", 0.6313, 0.106, 0.7756], ["O", 0.0217, 0.0024, 0.9652], ["O", 0.443, 0.5451, 0.8558], ["Ta", 0.0054, 0.8153, 0.9403], ["O", 0.0278, 0.6835, 0.9172], ["O", 0.6892, 0.349, 0.5994], ["O", 0.0513, 0.9779, 0.8186], ["Ta", 0.3573, 0.3497, 0.6262], ["O", 0.5776, 0.9713, 0.9114], ["O", 0.5218, 0.7995, 0.8621], ["O", 0.4641, 0.1661, 0.8218], ["B", 0.9881, 0.7434, 0.6136], ["O", 0.7951, 0.1585, 0.6012], ["O", 0.798, 0.3265, 0.9271], ["O", 0.5061, 0.6674, 0.922], ["O", 0.4149, 0.3933, 0.7246], ["B", 0.9714, 0.0149, 0.6239], ["Ta", 0.9896, 0.3193, 0.9436], ["B", 0.8341, 0.663, 0.8211], ["Ta", 0.5597, 0.9903, 0.8744], ["O", 0.0215, 0.3548, 0.6471], ["O", 0.9754, 0.7265, 0.8113], ["O", 0.021, 0.187, 0.6913], ["O", 0.8543, 0.6952, 0.9662], ["O", 0.1225, 0.8015, 0.6019], ["O", 0.8025, 0.6704, 0.8486], ["O", 0.1525, 0.3197, 0.9665], ["B", 0.5174, 0.4782, 0.8641], ["O", 0.4919, 0.9739, 0.9661], ["O", 0.4195, 0.5778, 0.6427], ["O", 0.2115, 0.6009, 0.6433], ["O", 0.9662, 0.7432, 0.6419], ["O", 0.0382, 0.1957, 0.9231], ["O", 0.2346, 0.4087, 0.6992], ["B", 0.9181, 0.9658, 0.8182], ["O", 0.3483, 0.674, 0.9674], ["O", 0.6464, 0.8364, 0.9656], ["O", 0.6433, 0.6715, 0.7752], ["O", 0.3429, 0.8999, 0.873], ["B", 0.9482, 0.2117, 0.6412], ["O", 0.4526, 0.8971, 0.7955], ["Ta", 0.4022, 0.0386, 0.7924], ["O", 0.5023, 0.487, 0.6011], ["B", 0.7032, 0.1662, 0.7507], ["O", 0.6617, 0.0328, 0.821], ["O", 0.0159, 0.4799, 0.9665], ["O", 0.4971, 0.3563, 0.8505], ["B", 0.6552, 0.5538, 0.7828], ["O", 0.799, 0.4135, 0.6419], ["O", 0.8361, 0.4562, 0.8839], ["B", 0.6137, 0.9803, 0.7928], ["Ta", 0.5241, 0.5048, 0.9267], ["O", 0.7288, 0.5531, 0.8056], ["O", 0.0203, 0.4262, 0.9076], ["O", 0.5053, 0.3547, 0.6501], ["B", 0.418, 0.6559, 0.863], ["O", 0.6794, 0.2719, 0.7406], ["O", 0.9045, 0.0769, 0.8275], ["O", 0.2141, 0.3649, 0.6022], ["O", 0.506, 0.4983, 0.9659], ["B", 0.375, 0.4687, 0.7079], ["B", 0.8166, 0.4152, 0.6134], ["B", 0.8679, 0.4887, 0.667], ["O", 0.7634, 0.0875, 0.8645], ["B", 0.0829, 0.4986, 0.6532], ["O", 0.1493, 0.9982, 0.9208], ["B", 0.0749, 0.8682, 0.8105], ["Ta", 0.817, 0.1039, 0.6976], ["O", 0.3323, 0.1909, 0.6034], ["O", 0.2283, 0.2745, 0.6596], ["O", 0.8581, 0.6728, 0.5994], ["O", 0.5358, 0.8538, 0.6506], ["O", 0.1488, 0.8279, 0.9664], ["O", 0.6066, 0.5292, 0.8872], ["O", 0.6688, 0.9023, 0.7792]]}, "definitions": "The barrier for holes is the channel's valence edge less the insulator's, and that for electrons is the insulator's conduction edge less the channel's. By our own rule, the glass's valence edge passes over one filled level for every 20 anions, which in oxides usually puts it 0.2 to 0.7 eV under the highest, and with nitrogen can put it further. Its conduction edge passes over up to as many empty levels that are spread over fewer than ten atoms.", "notes_on_the_results": {"known_limit": "Against 12 measured cases on GaN and SiC, ten of this method's conduction edges were within about 0.8 eV, as often high as low. MgO's was about 3 eV too low, and that of an oxide of Al and Ti 1.5 eV too high. So a change in the barrier for electrons between insulators was no better than predicting none. "}, "run_times": ["r²SCAN and HSE06 on the channel's crystal (8 atoms): 8 s on 16 vCPUs (Intel Xeon).", "melt, quench and vibrations of the glass with PET-MAD, 6 runs (116 atoms): 1,143 to 2,749 s each on 4 vCPUs (AMD EPYC, Intel Xeon).", "r²SCAN relaxation of the glass in the DFT code, 6 runs (116 atoms): 215 to 746 s each on 16 vCPUs (AMD EPYC, Intel Xeon).", "levels of the glass in the DFT code, once with HSE06 and twice with dielectric-dependent PBE0, 6 runs (116 atoms): 225 to 488 s each on 16 vCPUs (AMD EPYC, Intel Xeon).", "melt and quench of the insulator on the channel with PET-MAD, 10 runs (290 atoms): 1,222 to 2,003 s each on 16 vCPUs (AMD EPYC).", "r²SCAN relaxation of the stack in the DFT code, 10 runs (386 atoms): 206 to 440 s each on 16 vCPUs (AMD EPYC, Intel Xeon)."]}